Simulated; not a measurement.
{"formula": "Tl3VO4", "space_group": "Imm2", "property": "refractive index and optical absorption", "method": {"name": "r²SCAN by independent particles, moved to HSE06's gap, without excitons, local fields, phonons or spin–orbit coupling", "program": "dft", "known_error": "In our tests on 54 crystals with direct gaps over 1.2 eV, it missed the refractive index measured below the gap by 3% on average, while Abbe numbers were about a quarter too high, and absorption near the edge was often only half the measured."}, "notes": ["If p, d or f levels of Tl form a band edge, spin–orbit coupling mixes them, which can shrink the spread between polarisations.", "The onsets share the error of HSE06's gap. In our tests on 25 oxides of early transition metals to which it gave 2 to 4 eV, HSE06 missed the measured gap, mostly an edge of absorption, by 0.4 eV on average, and was usually too wide.", "Coordinates of k are in the reciprocal axes of the conventional cell.", "The remaining notes are on the crystal's structure and ground state.", "A real form can lie above another if it is made at high pressure or temperature. DFT can also misrank two forms, as r²SCAN puts rutile above anatase, and hcp Co above bcc.", "In our tests on thirteen oxides of pentavalent V, the gap in r²SCAN was from 13% narrower than the measured one to 30% wider, and more often wider.", "With spin–orbit coupling a gap in r²SCAN is usually too narrow, so it needn't be nearer the real one than the gap without."], "caution": "Some of these results are doubtful; see the notes after them.", "values": {"refractive_index_at_long_wavelengths": 2.28, "electronic_permittivity": 5.19, "refractive_index_at_589_nm": 2.4, "refractive_index_at_589_nm_by_polarisation": {"along a": 2.43, "along b": 2.43, "along c": 2.33}, "birefringence_at_long_wavelengths": 0.073, "birefringence_at_589_nm": 0.104, "abbe_number": 14, "onset_of_direct_absorption_at_1_per_μm_eV": 3.58, "onset_above_band_gap_eV": 0.21, "onset_of_direct_absorption_at_10_per_μm_eV": 3.79, "direct_absorption_at_589_nm_per_μm": 0, "efficiency_of_an_ideal_solar_cell_0.5_μm_thick_by_direct_absorption_percent": 0.9}, "structure": {"cell": {"a": 5.881, "b": 8.235, "c": 6.497}, "sites": [["Tl", "2a", 0, 0, 0], ["Tl", "4d", 0, 0.2351, 0.4724], ["V", "2b", 0, 0.5, 0.9577], ["O", "4c", 0.2545, 0, 0.311], ["O", "4d", 0, 0.3289, 0.1058]], "relaxed_in": "r²SCAN", "starting_structure": "a calculated one from the Materials Project"}, "ground_state": {"method": "r²SCAN", "program": "dft", "energy_above_hull_meV_per_atom": 7, "magnetic_order": "none"}, "notes_on_the_results": {"notes": ["Every transition is moved up by 0.69 eV, which makes the least direct gap 3.58 eV, as in HSE06. The band gap in HSE06 is 3.37 eV, and without phonons nothing is absorbed between the two.", "The transition across r²SCAN's least direct gap, at the zone-boundary point k = (0.5, 0.5, 0), is allowed: its Kane energy 2|p|²/m is 1.71 eV, as a mean over polarisations (1.3 along a, 3.8 along b and 0.00 along c).", "Some polarisation reaches 1 per μm at 3.58 eV, and at 3.82 eV all of them do, a spread of 0.24 eV. By axis, it is first reached at 3.58 eV along a, 3.58 eV along b and 3.82 eV along c.", "Up to 11 eV, the mean ε₂, smoothed, has peaks of 5.4 at 4.3 eV, 6.5 at 5.0 eV, 7.2 at 5.8 eV and 8.4 at 7.0 eV.", "Spin–orbit coupling, which is left out, narrows the least direct gap by 0.14 eV, and may move the onsets by as much.", "The remaining notes are on the crystal's structure and ground state.", "The crystal lies 7 meV per atom above another structure of this formula, one from our own calculations in space group P6_3."]}, "run_times": {"this_property": ["HSE06 single point with band energies (8 atoms, 4×4×4 k-mesh, bands at 4 k-points): 21 s on 16 vCPUs (AMD EPYC).", "r²SCAN single point with independent-particle optics, 2 runs (8 atoms, 5×5×5 k-mesh): 12 s (1 k-point for the optics, 20 empty bands) and 90 s (36 empty bands) on 4 vCPUs (AMD EPYC).", "Together these used 12 vCPU-minutes."]}}